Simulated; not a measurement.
{"formula": "RbY(TeO3)2", "space_group": "Pnma", "property": "an insulator's quasiparticle gap, as photoemission measures it", "method": {"name": "a repeat of G₀W₀, starting from the crystal as relaxed in r²SCAN", "program": "VASP 6.6.1", "settings": {"start": "r²SCAN"}, "as_run": ["VASP couldn't repeat G₀W₀ from r²SCAN. Its runs for the basis gave no result. GW on this cell needed more memory than we give it."], "the_first_calculation_in_general": "One step of many-body perturbation theory corrects a starting functional's band edges for screened exchange and correlation. Excitons, phonons and spin–orbit coupling, which usually lower absorption edges, are left out. Started from r²SCAN it averaged 0.1 eV above 24 simple solids' measured gaps, and started from HSE06 0.3, scattering by 0.2. From r²SCAN, shallow filled d levels left gaps too narrow, by 1.4 eV in CuCl and 0.5 in ZnO, probably partly because our basis is incomplete. Our DFT code calculates the quasiparticle levels. Our own scripts extrapolate them in plane waves and k-points, interpolate the corrections onto the crystal's denser bands, and for heavy atoms may estimate spin–orbit coupling from its effect in r²SCAN."}, "values": {}, "structure": {"cell": {"a": 13.821, "b": 6.062, "c": 8.679}, "sites": [["Rb", "4c", 0.1338, 0.25, 0.0045], ["Y", "4c", 0.4073, 0.25, 0.7875], ["Te", "4c", 0.1954, 0.25, 0.506], ["Te", "4c", 0.4232, 0.25, 0.2165], ["O", "4c", 0.3273, 0.25, 0.5571], ["O", "4c", 0.4778, 0.25, 0.0203], ["O", "8d", 0.0081, 0.5143, 0.8003], ["O", "8d", 0.1985, 0.0131, 0.3691]], "relaxed_in": "r²SCAN", "starting_structure": "a measured one from the Crystallography Open Database"}, "notes_on_the_results": {"notes": ["VASP couldn't repeat G₀W₀ from r²SCAN. Its runs for the basis gave no result. GW on this cell needed more memory than we give it.", "On its main run's k-points VASP gives 5.05 eV and our DFT code 5.05. VASP's figure is set aside, since the two codes' PAW files differ in so small a basis."]}, "run_times": {"this_calculation": ["VASP, G₀W₀@r²SCAN quasiparticle energies with their ground state (40 atoms, 2 k-points, 1,860 bands, 100 eV screening cutoff): 48 min on 60 vCPUs (AMD EPYC).", "VASP, G₀W₀@r²SCAN quasiparticle energies with their ground state, out of memory (40 atoms, 2 k-points, 165 eV screening cutoff): 40 min on 60 vCPUs (Intel Xeon).", "Together these used 88 vCPU-hours."]}}